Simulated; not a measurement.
{"formula": "HgZnTe2", "space_group": "Pmn2_1", "property": "refractive index and optical absorption", "method": {"name": "r²SCAN+rVV10 by independent particles, moved to HSE06's gap, without excitons, local fields, phonons or spin–orbit coupling", "program": "dft", "known_error": "In our tests on 54 crystals with direct gaps over 1.2 eV, it missed the refractive index measured below the gap by 3% on average, while Abbe numbers were about a quarter too high, and absorption near the edge was often only half the measured."}, "notes": ["If p, d or f levels of Hg and Te form a band edge, spin–orbit coupling mixes them, which can shrink the spread between polarisations.", "The remaining notes are on the crystal's structure and ground state.", "The ground state's two gaps alone don't show whether spin–orbit coupling has inverted the bands.", "With spin–orbit coupling a gap in r²SCAN+rVV10 is usually too narrow, unless the bands are inverted, so it needn't be nearer the real one than the gap without."], "caution": "Some of these results are doubtful; see the notes after them.", "structure": {"cell": {"a": 4.439, "b": 8.916, "c": 6.302}, "sites": [["Hg", "2a", 0, 0.1388, 0], ["Zn", "2a", 0, 0.6185, -0.0003], ["Te", "2a", 0, 0.3907, 0.2679], ["Te", "2a", 0, 0.8652, 0.2264]], "relaxed_in": "r²SCAN+rVV10", "starting_structure": "a calculated one from the Alexandria database"}, "values": {"refractive_index_at_long_wavelengths": 3.08, "electronic_permittivity": 9.51, "refractive_index_at_589_nm": 3.58, "refractive_index_at_589_nm_by_polarisation": {"along a": 3.65, "along b": 3.58, "along c": 3.52}, "birefringence_at_long_wavelengths": 0.049, "birefringence_at_589_nm": 0.123, "abbe_number": null, "onset_of_direct_absorption_at_1_per_μm_eV": 1.06, "onset_above_band_gap_eV": 0.12, "onset_of_direct_absorption_at_10_per_μm_eV": 2.17, "direct_absorption_at_589_nm_per_μm": 8.7, "efficiency_of_an_ideal_solar_cell_0.5_μm_thick_by_direct_absorption_percent": 27.6}, "ground_state": {"method": "r²SCAN+rVV10", "program": "dft", "energy_above_hull_meV_per_atom": 8, "magnetic_order": "none"}, "notes_on_the_results": {"notes": ["Every transition is moved up by 0.44 eV, which makes the least direct gap 0.94 eV, as in HSE06. That is also its band gap.", "The transition across r²SCAN+rVV10's least direct gap, at Γ, is allowed: its Kane energy 2|p|²/m is 3.60 eV, as a mean over polarisations (11 along a, 0.00 along b and 0.00 along c). Another strong transition lies only 0.12 eV higher, and isn't counted.", "Some polarisation reaches 1 per μm at 0.97 eV, and at 1.12 eV all of them do, a spread of 0.14 eV. By axis, it is first reached at 0.97 eV along a, 1.06 eV along b and 1.12 eV along c.", "Up to 8 eV, the mean ε₂, smoothed, has peaks of 9.5 at 2.9 eV, 13 at 5.2 eV and 9.0 at 6.6 eV.", "Light of 589 nm lies above the direct gap, so the index there is the real part of a complex one, which we haven't tested and which can change fast with the wavelength. The mean index rises by 0.2302 from 656 to 486 nm, for an Abbe number of 11.2, which doesn't count, since the crystal absorbs at or near those wavelengths.", "Sunlight (AM1.5G) offers 51.5 mA/cm² above the band gap of 0.94 eV, of which a film 500 nm thick on a mirror, with no reflection at its front, absorbs 46.2. With only the radiative loss of a perfect absorber with that gap, a film's efficiency would be 27.6%.", "Spin–orbit coupling, which is left out, narrows the least direct gap by 0.26 eV, and may move the onsets by as much. The absorption at 589 nm could then be much stronger.", "The onsets share the error of HSE06's gap. In our tests on 27 semiconductors to which it gave under 1 eV, HSE06 missed the measured gap by 0.2 eV on average.", "The remaining notes are on the crystal's structure and ground state.", "Another structure of this formula, one built by analogy in space group I-42d, lies 6 meV per atom below the crystal.", "In r²SCAN+rVV10, a gap as narrow as this crystal's is often half the real one, or less."]}, "run_times": {"this_property": ["HSE06 single point with band energies (8 atoms, 90 k-points, bands at 1 k-point): 40 s on 16 vCPUs (AMD EPYC).", "r²SCAN+rVV10 single point with independent-particle optics, 2 runs (8 atoms, 120 k-points): 37 s (1 k-point for the optics, 12 empty bands) and 19 min (44 empty bands) on 4 vCPUs (AMD EPYC).", "Together these used 89 vCPU-minutes."]}}